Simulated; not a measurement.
{"formula": "Zr4PdN2", "space_group": "Cmcm", "property": "electric field gradients and quadrupole couplings", "method": {"name": "r²SCAN", "program": "dft", "known_error": "In our tests on 74 crystals, 83 quadrupole couplings of various elements lay typically 10% from the measured ones, and within 25% four times in five, though small ones can be far off."}, "notes": ["The gradients are for atoms at rest. Vzz is the tensor's principal value of largest size. A coupling is the size of eQVzz/h, for the isotope's tabulated quadrupole moment Q (Stone, IAEA, INDC(NDS)-0833, 2021). A site's number counts its element's sites in the structure's order."], "caution": "Some of these results are doubtful; see the notes after them.", "values": {"sites": {"Zr1": {"Vzz_1e21_V_per_m2": 4.01, "asymmetry": 0.2, "isotope": "91Zr", "quadrupole_coupling_size_MHz": 17.1, "highest_NQR_line_MHz": 5.09}, "Zr2": {"Vzz_1e21_V_per_m2": 3.91, "asymmetry": 0.32, "isotope": "91Zr", "quadrupole_coupling_size_MHz": 16.7, "highest_NQR_line_MHz": 4.9}, "Zr3": {"Vzz_1e21_V_per_m2": 1.95, "asymmetry": 0.32, "isotope": "91Zr", "quadrupole_coupling_size_MHz": 8.31, "highest_NQR_line_MHz": 2.44}, "Pd": {"Vzz_1e21_V_per_m2": null}, "N": {"Vzz_1e21_V_per_m2": -0.19, "asymmetry": 0.9, "Vzz_axis": "at 58° to its shortest bond (to Zr)", "isotope": "14N", "quadrupole_coupling_size_MHz": 0.092, "highest_NQR_line_MHz": 0.09}}}, "structure": {"cell": {"a": 3.333, "b": 11.153, "c": 11.839}, "sites": [["Zr", "4a", 0, 0, 0], ["Zr", "4c", 0, 0.4244, 0.25], ["Zr", "8f", 0, 0.2626, 0.6064], ["Pd", "4c", 0, 0.1123, 0.25], ["N", "8f", 0, 0.3668, 0.0606]], "relaxed_in": "r²SCAN", "starting_structure": "a calculated one from the Alexandria database"}, "ground_state": {"method": "r²SCAN", "program": "dft", "energy_above_hull_meV_per_atom": 26, "magnetic_order": "none"}, "notes_on_the_results": {"notes": ["In 10²¹ V/m², Vzz comes out as +10.7 (asymmetry 0.97) at Pd. That isn't given as a value, since it's what is left of large parts that cancel, on which our codes have disagreed.", "At N, a coarser mesh of k-points changes the gradient by 6%.", "By Löwdin's projections, N's p orbital along the axis of Vzz holds 1.41 electrons, and the two across it 1.40 each on average. These counts move charge from anions to cations, so they compare only between sites with like neighbours, and to about 0.03 electron. In our tests an imbalance of under 0.2 electron followed the gradient poorly.", "At Zr1, Zr2 and Zr3, a coarser mesh of k-points may change the gradient by up to a quarter, or by 0.04 × 10²¹ V/m² where it is small.", "Where the asymmetry is near 1, Vzz's sign and axis say little."]}, "run_times": {"this_property": ["r²SCAN single point with electric field gradients, 2 runs (14 atoms): 10 s (450 k-points) and 17 s (882 k-points) on 16 vCPUs (AMD EPYC).", "r²SCAN single point (14 atoms, 450 k-points): 21 s on 16 vCPUs (AMD EPYC).", "Together these used 13 vCPU-minutes."]}}